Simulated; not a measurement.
{"formula": "Ti2NbAl5", "space_group": "I4/mmm", "property": "electric field gradients and quadrupole couplings", "method": {"name": "r²SCAN", "program": "dft", "known_error": "In our tests on 74 crystals, 83 quadrupole couplings of various elements lay typically 10% from the measured ones, and within 25% four times in five, though small ones can be far off."}, "notes": ["The gradients are for atoms at rest. Vzz is the tensor's principal value of largest size. A coupling is the size of eQVzz/h, for the isotope's tabulated quadrupole moment Q (Stone, IAEA, INDC(NDS)-0833, 2021). A site's number counts its element's sites in the structure's order."], "caution": "Some of these results are doubtful; see the notes after them.", "values": {"sites": {"Ti": {"Vzz_1e21_V_per_m2": 2.84, "asymmetry": 0.0, "isotope": "49Ti", "quadrupole_coupling_size_MHz": 17.0, "highest_NQR_line_MHz": 3.64}, "Nb": {"Vzz_1e21_V_per_m2": -3.01, "asymmetry": 0.0, "isotope": "93Nb", "quadrupole_coupling_size_MHz": 23.3, "highest_NQR_line_MHz": 3.88}, "Al1": {"Vzz_1e21_V_per_m2": 2.85, "asymmetry": 0.0, "Vzz_axis": "along c", "isotope": "27Al", "quadrupole_coupling_size_MHz": 10.1, "highest_NQR_line_MHz": 3.03}, "Al2": {"Vzz_1e21_V_per_m2": 1.47, "asymmetry": 0.98, "isotope": "27Al", "quadrupole_coupling_size_MHz": 5.22, "highest_NQR_line_MHz": 1.39}}}, "structure": {"cell": {"a": 3.933, "c": 16.417}, "sites": [["Ti", "4e", 0, 0, 0.2445], ["Nb", "2a", 0, 0, 0], ["Al", "2b", 0, 0, 0.5], ["Al", "8g", 0, 0.5, 0.1273]], "relaxed_in": "r²SCAN", "starting_structure": "a calculated one from the Alexandria database"}, "ground_state": {"method": "r²SCAN", "program": "dft", "energy_above_hull_meV_per_atom": 29, "magnetic_order": "none"}, "notes_on_the_results": {"notes": ["By Löwdin's projections, Al1's p orbital along the axis of Vzz holds 0.58 electrons, and the two across it 0.74 each on average; Al2's p orbital along the axis of Vzz holds 0.71 electrons, and the two across it 0.82 each on average. These counts move charge from anions to cations, so they compare only between sites with like neighbours, and to about 0.03 electron. In our tests an imbalance of under 0.2 electron followed the gradient poorly.", "At Ti and Nb, a coarser mesh of k-points may change the gradient by up to a quarter, or by 0.04 × 10²¹ V/m² where it is small.", "Where the asymmetry is near 1, Vzz's sign and axis say little."]}, "run_times": {"this_property": ["r²SCAN single point with electric field gradients (8 atoms, 3,087 k-points): 10 s on 16 vCPUs (AMD EPYC).", "r²SCAN single point with electric field gradients (8 atoms, 1,600 k-points): 17 s on 4 vCPUs (AMD EPYC).", "r²SCAN single point (8 atoms, 675 k-points): 11 s on 4 vCPUs (AMD EPYC).", "Together these used 4.5 vCPU-minutes."]}}